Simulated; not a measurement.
{"formula": "Ce4O4S3", "space_group": "Pbam", "property": "band gap", "method": {"name": "HSE06, without phonons or spin–orbit coupling", "program": "dft", "known_error": "We have no test on such magnets, and in our tests on 44 magnetic insulators of 3d metals HSE06 missed the measured gap by 0.7 eV on average."}, "notes": ["The least direct gap is taken within one spin.", "Coordinates of k are in the reciprocal axes of the conventional cell.", "The remaining notes are on the crystal's structure and ground state.", "r²SCAN leaves the 4f electron of trivalent Ce at the Fermi level, which can make an insulator a metal. A partly filled 4f shell has several states in r²SCAN, and a calculation can end in one that is up to 0.1 eV per atom above the lowest.", "Without a U, r²SCAN can turn an insulating oxide or halide with moments into a metal.", "r²SCAN can give a metal moments that are too large, or that the real one lacks, and can choose the wrong order."], "caution": "Some of these results are doubtful; see the notes after them.", "values": {"band_gap_eV": 1.11, "gap_type": "indirect, but nearly direct", "valence_top_at": "Γ", "conduction_bottom_at": "zone-boundary point k = (0.5, 0, 0)", "least_direct_gap_eV": 1.13, "least_direct_gap_at": "Γ", "sizes_of_the_largest_moments_within_atomic_spheres_μB": {"Ce": 0.93}}, "structure": {"cell": {"a": 6.852, "b": 14.755, "c": 3.953}, "sites": [["Ce", "4g", 0.2084, 0.3418, 0], ["Ce", "4h", 0.2171, 0.5773, 0.5], ["O", "4g", 0.1188, 0.6221, 0], ["O", "4h", 0.1397, 0.4289, 0.5], ["S", "2a", 0, 0, 0], ["S", "4h", 0.0058, 0.2201, 0.5]], "relaxed_in": "r²SCAN", "starting_structure": "a measured one from the Crystallography Open Database"}, "ground_state": {"method": "r²SCAN", "program": "dft", "energy_above_hull_meV_per_atom": 0, "band_gap_eV": 0.0, "magnetic_order": "ferrimagnetic", "kind_of_order_is_decided_in_this_method": false}, "notes_on_the_results": {"notes": ["Both edges belong to the minority spin.", "HSE06's run for the gap ends with other moments than the ground state's: the net moment per formula unit goes from 0.46 to 0.00 μB.", "The structure was relaxed as a metal's, since r²SCAN leaves it no gap.", "The remaining notes are on the crystal's structure and ground state.", "The magnetic order is undecided, since the lowest states are too close to rank with confidence."]}, "run_times": {"this_property": ["HSE06 single point with band energies, 2 runs (22 atoms, 40 k-points, spin-polarised): 63 min (bands at 4 k-points) and 69 min (bands at 8 k-points) on 32 vCPUs (AMD EPYC)."]}}